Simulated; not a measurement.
{"formula": "Si3C", "space_group": "P-4m2", "property": "vacancy", "of": {"defect": "C vacancy", "charge": 0}, "method": {"name": "r²SCAN supercell, relaxed in a fixed cell", "program": "dft", "known_error": "In 25 pure metals the vacancy's energy was 0.3 eV from the measured one on average and up to 1.1 eV off; no alloy or metallic compound was checked, and of magnetic compounds only two oxides, whose O vacancies were 0.3 and 0.9 eV too high."}, "values": {"formation_energy_with_its_atom_put_in_its_element_eV": null, "element_as": null, "change_of_net_moment_muB": null}, "structure": {"cell": {"a": 3.429, "c": 5}, "sites": [["Si", "1a", 0, 0, 0], ["Si", "2g", 0, 0.5, 0.297], ["C", "1c", 0.5, 0.5, 0.5]], "relaxed_in": "r²SCAN", "starting_structure": "an ordered model of a disordered alloy, made by putting other elements into a structure from the Materials Project or the Crystallography Open Database and relaxing it with the learned potential PET-OMat"}, "ground_state": {"method": "r²SCAN", "program": "dft", "energy_above_hull_meV_per_atom": 412, "magnetic_order": "none"}, "notes_on_the_results": {"notes": ["Its energy isn't settled. With the atom put back, the supercell doesn't return to the crystal's state, but stays 2.07 eV above it. In a supercell of 64 atoms that repeats every 10.0 Å, the calculation gave −0.93 eV for the vacancy, against graphite (space group P6_3/mmc). Relaxed again without the vacancy, the supercell stays 2.07 eV above the undistorted crystal, so the vacancy is set against the undistorted one, with only 0.05 eV taken off for that. A lone vacancy's energy in this crystal may be very different, so nothing here counts as a value. A learned potential (PET-OMat) gave DFT its first guess."]}, "run_times": {"this_property": ["The learned potential PET-OMat, relaxations of a supercell with a vacancy (63 atoms, 1 defect position): 33 s on 16 vCPUs (Intel Xeon).", "r²SCAN relaxation in a fixed cell, 3 runs (3×3×3 k-mesh): from 18 s (63 atoms, 5 steps) to 2.4 min (64 atoms, 18 steps) on 16 vCPUs (AMD EPYC), summing to 4.5 min.", "r²SCAN single point, 2 runs (4 atoms): 5 s (432 k-points) and 12 s (3,072 k-points) on 4 vCPUs (AMD EPYC).", "r²SCAN single point, 3 runs: from 13 s (63 atoms, 3×3×3 k-mesh) to 2.6 min (63 atoms, 192 k-points) on 16 vCPUs (AMD EPYC), summing to 5.4 min.", "Together these used 2.8 vCPU-hours.", "Its runs, timed or not, include those on the perfect crystal, but not any shared ones behind its element's energy."]}}